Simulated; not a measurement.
{"series": "addition to dangling bonds, as the cover of the other sites changes (reaction: C₂H₄(g) → C₂H₄*; crystal: Ge; face: (001)-2×1; at the two atoms of one dimer (bare Ge and bare Ge))", "what_changes": "the cover of the other sites", "about": "These values are gathered from the members' own records, and the series may have further members that aren't given here. A pair of members is compared in the methods that have both. The methods disagree on it if two put it in opposite orders, each by more than any stated margin, and it's otherwise too close to tell if one is within that margin. Signs are counted likewise. A percentage is null where the mean size is within the margin. Agreement between methods doesn't show that they're right.", "quantities": [{"quantity": "the barrier from the lowest earlier minimum on the surface to the saddle, in eV", "methods_and_checks": [{"for": ["Cl", "H"], "about": "Plane-wave PAW DFT on slabs in the DFT code, with no zero-point terms. A learned potential proposed the structures, r²SCAN+rVV10 converged them, and any other method is a single point on those. This sort of step missed our check against measurements. Against the measured activation energy of acetylene's sticking on Si(001), with zero-point terms added and the lowest of our mechanisms, r²SCAN+rVV10 was 0.50 eV too low (311% of its size). On the same structures the error was 0.48 eV (302%) in HSE06-D3(BJ), 0.41 eV (255%) in rev-vdW-DF2, 0.01 eV (6%) in RPBE. An apparent activation energy of sticking is only a rough measure of the saddle's energy from the gas. RPBE has no dispersion term, so can put a state that dispersion binds, as it does a large adsorbed molecule, far too high. The methods' agreement is therefore also counted without it. A value “on a cluster” is a hybrid's on the slab, corrected to the named method on a cluster that is cut from it, and so isn't independent of that hybrid's."}, {"for": ["none"], "about": "Plane-wave PAW DFT on slabs in the DFT code, with no zero-point terms. A learned potential proposed the structures, r²SCAN+rVV10 converged them, and any other method is a single point on those. This sort of step missed our check against measurements. Against the measured activation energy of acetylene's sticking on Si(001), with zero-point terms added and the lowest of our mechanisms, r²SCAN+rVV10 was 0.50 eV too low (311% of its size). On the same structures the error was 0.48 eV (302%) in HSE06-D3(BJ), 0.41 eV (255%) in rev-vdW-DF2, 0.01 eV (6%) in RPBE. An apparent activation energy of sticking is only a rough measure of the saddle's energy from the gas. RPBE has no dispersion term, so can put a state that dispersion binds, as it does a large adsorbed molecule, far too high. The methods' agreement is therefore also counted without it."}], "members": [{"member": "Cl", "r²SCAN+rVV10": 0.3, "HSE06-D3(BJ)": 0.35, "rev-vdW-DF2": 0.32, "RPBE": 0.23, "ωB97M-V on a cluster": 0.57}, {"member": "H", "r²SCAN+rVV10": 0.27, "HSE06-D3(BJ)": 0.32, "rev-vdW-DF2": 0.29, "RPBE": 0.24, "ωB97M-V on a cluster": 0.51}, {"member": "none", "r²SCAN+rVV10": 0.31, "HSE06-D3(BJ)": 0.37, "rev-vdW-DF2": 0.32, "RPBE": 0.27}], "agreement": {"margin": 0.03, "all methods but RPBE and ωB97M-V on a cluster": {"on_each_member's_sign": {"agree": 3, "disagree": 0}, "on_each_pair's_order": {"agree": 0, "disagree": 0, "too_close_to_tell": 3}}, "all methods": {"on_each_member's_sign": {"agree": 3, "disagree": 0}, "on_each_pair's_order": {"agree": 0, "disagree": 0, "too_close_to_tell": 3}}, "HSE06-D3(BJ) against r²SCAN+rVV10": {"on_each_member's_sign": {"agree": 3, "disagree": 0}, "on_each_pair's_order": {"agree": 1, "disagree": 0, "too_close_to_tell": 2}, "mean_difference": 0.0533, "mean_absolute_difference_as_percent_of_the_mean_size": 18.2, "mean_absolute_difference_in_changes_between_members_as_percent_of_their_mean_size": null}, "rev-vdW-DF2 against r²SCAN+rVV10": {"on_each_member's_sign": {"agree": 3, "disagree": 0}, "on_each_pair's_order": {"agree": 0, "disagree": 0, "too_close_to_tell": 3}, "mean_difference": 0.0167, "mean_absolute_difference_as_percent_of_the_mean_size": 5.7, "mean_absolute_difference_in_changes_between_members_as_percent_of_their_mean_size": null}, "RPBE against r²SCAN+rVV10": {"on_each_member's_sign": {"agree": 3, "disagree": 0}, "on_each_pair's_order": {"agree": 0, "disagree": 0, "too_close_to_tell": 3}, "mean_difference": -0.0467, "mean_absolute_difference_as_percent_of_the_mean_size": 15.9, "mean_absolute_difference_in_changes_between_members_as_percent_of_their_mean_size": null}, "ωB97M-V on a cluster against r²SCAN+rVV10": {"on_each_member's_sign": {"agree": 2, "disagree": 0}, "on_each_pair's_order": {"agree": 0, "disagree": 0, "too_close_to_tell": 1}, "mean_difference": 0.255, "mean_absolute_difference_as_percent_of_the_mean_size": 89.5, "mean_absolute_difference_in_changes_between_members_as_percent_of_their_mean_size": null}}}, {"quantity": "the largest rise on the whole way from the reactants to the products, any desorption included, in eV", "methods_and_checks": [{"for": ["Cl", "H"], "about": "Plane-wave PAW DFT on slabs in the DFT code, with no zero-point terms. A learned potential proposed the structures, r²SCAN+rVV10 converged them, and any other method is a single point on those. This sort of step missed our check against measurements. Against the measured activation energy of acetylene's sticking on Si(001), with zero-point terms added and the lowest of our mechanisms, r²SCAN+rVV10 was 0.50 eV too low (311% of its size). On the same structures the error was 0.48 eV (302%) in HSE06-D3(BJ), 0.41 eV (255%) in rev-vdW-DF2, 0.01 eV (6%) in RPBE. An apparent activation energy of sticking is only a rough measure of the saddle's energy from the gas. RPBE has no dispersion term, so can put a state that dispersion binds, as it does a large adsorbed molecule, far too high. The methods' agreement is therefore also counted without it. A value “on a cluster” is a hybrid's on the slab, corrected to the named method on a cluster that is cut from it, and so isn't independent of that hybrid's."}, {"for": ["none"], "about": "Plane-wave PAW DFT on slabs in the DFT code, with no zero-point terms. A learned potential proposed the structures, r²SCAN+rVV10 converged them, and any other method is a single point on those. This sort of step missed our check against measurements. Against the measured activation energy of acetylene's sticking on Si(001), with zero-point terms added and the lowest of our mechanisms, r²SCAN+rVV10 was 0.50 eV too low (311% of its size). On the same structures the error was 0.48 eV (302%) in HSE06-D3(BJ), 0.41 eV (255%) in rev-vdW-DF2, 0.01 eV (6%) in RPBE. An apparent activation energy of sticking is only a rough measure of the saddle's energy from the gas. RPBE has no dispersion term, so can put a state that dispersion binds, as it does a large adsorbed molecule, far too high. The methods' agreement is therefore also counted without it."}], "members": [{"member": "Cl", "r²SCAN+rVV10": 0.3, "HSE06-D3(BJ)": 0.35, "rev-vdW-DF2": 0.32, "RPBE": 0.23, "ωB97M-V on a cluster": 0.57}, {"member": "H", "r²SCAN+rVV10": 0.27, "HSE06-D3(BJ)": 0.32, "rev-vdW-DF2": 0.29, "RPBE": 0.24, "ωB97M-V on a cluster": 0.51}, {"member": "none", "r²SCAN+rVV10": 0.31, "HSE06-D3(BJ)": 0.37, "rev-vdW-DF2": 0.32, "RPBE": 0.27}], "agreement": {"margin": 0.03, "all methods but RPBE and ωB97M-V on a cluster": {"on_each_member's_sign": {"agree": 3, "disagree": 0}, "on_each_pair's_order": {"agree": 0, "disagree": 0, "too_close_to_tell": 3}}, "all methods": {"on_each_member's_sign": {"agree": 3, "disagree": 0}, "on_each_pair's_order": {"agree": 0, "disagree": 0, "too_close_to_tell": 3}}, "HSE06-D3(BJ) against r²SCAN+rVV10": {"on_each_member's_sign": {"agree": 3, "disagree": 0}, "on_each_pair's_order": {"agree": 1, "disagree": 0, "too_close_to_tell": 2}, "mean_difference": 0.0533, "mean_absolute_difference_as_percent_of_the_mean_size": 18.2, "mean_absolute_difference_in_changes_between_members_as_percent_of_their_mean_size": null}, "rev-vdW-DF2 against r²SCAN+rVV10": {"on_each_member's_sign": {"agree": 3, "disagree": 0}, "on_each_pair's_order": {"agree": 0, "disagree": 0, "too_close_to_tell": 3}, "mean_difference": 0.0167, "mean_absolute_difference_as_percent_of_the_mean_size": 5.7, "mean_absolute_difference_in_changes_between_members_as_percent_of_their_mean_size": null}, "RPBE against r²SCAN+rVV10": {"on_each_member's_sign": {"agree": 3, "disagree": 0}, "on_each_pair's_order": {"agree": 0, "disagree": 0, "too_close_to_tell": 3}, "mean_difference": -0.0467, "mean_absolute_difference_as_percent_of_the_mean_size": 15.9, "mean_absolute_difference_in_changes_between_members_as_percent_of_their_mean_size": null}, "ωB97M-V on a cluster against r²SCAN+rVV10": {"on_each_member's_sign": {"agree": 2, "disagree": 0}, "on_each_pair's_order": {"agree": 0, "disagree": 0, "too_close_to_tell": 1}, "mean_difference": 0.255, "mean_absolute_difference_as_percent_of_the_mean_size": 89.5, "mean_absolute_difference_in_changes_between_members_as_percent_of_their_mean_size": null}}}, {"quantity": "the saddle's energy from the gas, in eV", "methods_and_checks": [{"for": ["Cl", "H"], "about": "Plane-wave PAW DFT on slabs in the DFT code, with no zero-point terms. A learned potential proposed the structures, r²SCAN+rVV10 converged them, and any other method is a single point on those. This sort of step missed our check against measurements. Against the measured activation energy of acetylene's sticking on Si(001), with zero-point terms added and the lowest of our mechanisms, r²SCAN+rVV10 was 0.50 eV too low (311% of its size). On the same structures the error was 0.48 eV (302%) in HSE06-D3(BJ), 0.41 eV (255%) in rev-vdW-DF2, 0.01 eV (6%) in RPBE. An apparent activation energy of sticking is only a rough measure of the saddle's energy from the gas. RPBE has no dispersion term, so can put a state that dispersion binds, as it does a large adsorbed molecule, far too high. The methods' agreement is therefore also counted without it. A value “on a cluster” is a hybrid's on the slab, corrected to the named method on a cluster that is cut from it, and so isn't independent of that hybrid's."}, {"for": ["none"], "about": "Plane-wave PAW DFT on slabs in the DFT code, with no zero-point terms. A learned potential proposed the structures, r²SCAN+rVV10 converged them, and any other method is a single point on those. This sort of step missed our check against measurements. Against the measured activation energy of acetylene's sticking on Si(001), with zero-point terms added and the lowest of our mechanisms, r²SCAN+rVV10 was 0.50 eV too low (311% of its size). On the same structures the error was 0.48 eV (302%) in HSE06-D3(BJ), 0.41 eV (255%) in rev-vdW-DF2, 0.01 eV (6%) in RPBE. An apparent activation energy of sticking is only a rough measure of the saddle's energy from the gas. RPBE has no dispersion term, so can put a state that dispersion binds, as it does a large adsorbed molecule, far too high. The methods' agreement is therefore also counted without it."}], "members": [{"member": "Cl", "r²SCAN+rVV10": -0.81, "HSE06-D3(BJ)": -0.77, "rev-vdW-DF2": -0.64, "RPBE": -0.09, "ωB97M-V on a cluster": -0.51}, {"member": "H", "r²SCAN+rVV10": -0.41, "HSE06-D3(BJ)": -0.37, "rev-vdW-DF2": -0.28, "RPBE": 0.17, "ωB97M-V on a cluster": -0.16}, {"member": "none", "r²SCAN+rVV10": -0.44, "HSE06-D3(BJ)": -0.37, "rev-vdW-DF2": -0.26, "RPBE": 0.21}], "agreement": {"margin": 0.03, "all methods but RPBE and ωB97M-V on a cluster": {"on_each_member's_sign": {"agree": 3, "disagree": 0}, "on_each_pair's_order": {"agree": 2, "disagree": 0, "too_close_to_tell": 1}}, "all methods": {"on_each_member's_sign": {"agree": 1, "disagree": 2}, "on_each_pair's_order": {"agree": 2, "disagree": 0, "too_close_to_tell": 1}}, "HSE06-D3(BJ) against r²SCAN+rVV10": {"on_each_member's_sign": {"agree": 3, "disagree": 0}, "on_each_pair's_order": {"agree": 2, "disagree": 0, "too_close_to_tell": 1}, "mean_difference": 0.05, "mean_absolute_difference_as_percent_of_the_mean_size": 9.0, "mean_absolute_difference_in_changes_between_members_as_percent_of_their_mean_size": 7.5}, "rev-vdW-DF2 against r²SCAN+rVV10": {"on_each_member's_sign": {"agree": 3, "disagree": 0}, "on_each_pair's_order": {"agree": 2, "disagree": 0, "too_close_to_tell": 1}, "mean_difference": 0.16, "mean_absolute_difference_as_percent_of_the_mean_size": 28.9, "mean_absolute_difference_in_changes_between_members_as_percent_of_their_mean_size": 12.5}, "RPBE against r²SCAN+rVV10": {"on_each_member's_sign": {"agree": 1, "disagree": 2}, "on_each_pair's_order": {"agree": 2, "disagree": 0, "too_close_to_tell": 1}, "mean_difference": 0.65, "mean_absolute_difference_as_percent_of_the_mean_size": 117.5, "mean_absolute_difference_in_changes_between_members_as_percent_of_their_mean_size": 35.0}, "ωB97M-V on a cluster against r²SCAN+rVV10": {"on_each_member's_sign": {"agree": 2, "disagree": 0}, "on_each_pair's_order": {"agree": 1, "disagree": 0}, "mean_difference": 0.275, "mean_absolute_difference_as_percent_of_the_mean_size": 45.1, "mean_absolute_difference_in_changes_between_members_as_percent_of_their_mean_size": 12.5}}}, {"quantity": "the adsorption energy, in eV", "methods_and_checks": [{"for": ["Cl", "H"], "about": "Plane-wave PAW DFT on slabs in the DFT code, with no zero-point terms. A learned potential proposed the structures, r²SCAN+rVV10 converged them, and any other method is a single point on those. This sort of step missed our check against measurements. Against the measured activation energy of acetylene's sticking on Si(001), with zero-point terms added and the lowest of our mechanisms, r²SCAN+rVV10 was 0.50 eV too low (311% of its size). On the same structures the error was 0.48 eV (302%) in HSE06-D3(BJ), 0.41 eV (255%) in rev-vdW-DF2, 0.01 eV (6%) in RPBE. An apparent activation energy of sticking is only a rough measure of the saddle's energy from the gas. RPBE has no dispersion term, so can put a state that dispersion binds, as it does a large adsorbed molecule, far too high. The methods' agreement is therefore also counted without it. A value “on a cluster” is a hybrid's on the slab, corrected to the named method on a cluster that is cut from it, and so isn't independent of that hybrid's."}, {"for": ["none"], "about": "Plane-wave PAW DFT on slabs in the DFT code, with no zero-point terms. A learned potential proposed the structures, r²SCAN+rVV10 converged them, and any other method is a single point on those. This sort of step missed our check against measurements. Against the measured activation energy of acetylene's sticking on Si(001), with zero-point terms added and the lowest of our mechanisms, r²SCAN+rVV10 was 0.50 eV too low (311% of its size). On the same structures the error was 0.48 eV (302%) in HSE06-D3(BJ), 0.41 eV (255%) in rev-vdW-DF2, 0.01 eV (6%) in RPBE. An apparent activation energy of sticking is only a rough measure of the saddle's energy from the gas. RPBE has no dispersion term, so can put a state that dispersion binds, as it does a large adsorbed molecule, far too high. The methods' agreement is therefore also counted without it."}], "members": [{"member": "Cl", "r²SCAN+rVV10": -1.11, "HSE06-D3(BJ)": -1.11, "rev-vdW-DF2": -0.96, "RPBE": -0.32, "ωB97M-V on a cluster": -1.08}, {"member": "H", "r²SCAN+rVV10": -0.67, "HSE06-D3(BJ)": -0.69, "rev-vdW-DF2": -0.57, "RPBE": -0.07, "ωB97M-V on a cluster": -0.67}, {"member": "none", "r²SCAN+rVV10": -0.74, "HSE06-D3(BJ)": -0.73, "rev-vdW-DF2": -0.58, "RPBE": -0.06}], "agreement": {"margin": 0.03, "all methods but RPBE and ωB97M-V on a cluster": {"on_each_member's_sign": {"agree": 3, "disagree": 0}, "on_each_pair's_order": {"agree": 2, "disagree": 0, "too_close_to_tell": 1}}, "all methods": {"on_each_member's_sign": {"agree": 3, "disagree": 0}, "on_each_pair's_order": {"agree": 2, "disagree": 0, "too_close_to_tell": 1}}, "HSE06-D3(BJ) against r²SCAN+rVV10": {"on_each_member's_sign": {"agree": 3, "disagree": 0}, "on_each_pair's_order": {"agree": 3, "disagree": 0}, "mean_difference": -0.00333, "mean_absolute_difference_as_percent_of_the_mean_size": 1.2, "mean_absolute_difference_in_changes_between_members_as_percent_of_their_mean_size": 6.8}, "rev-vdW-DF2 against r²SCAN+rVV10": {"on_each_member's_sign": {"agree": 3, "disagree": 0}, "on_each_pair's_order": {"agree": 2, "disagree": 0, "too_close_to_tell": 1}, "mean_difference": 0.137, "mean_absolute_difference_as_percent_of_the_mean_size": 16.3, "mean_absolute_difference_in_changes_between_members_as_percent_of_their_mean_size": 13.6}, "RPBE against r²SCAN+rVV10": {"on_each_member's_sign": {"agree": 3, "disagree": 0}, "on_each_pair's_order": {"agree": 2, "disagree": 0, "too_close_to_tell": 1}, "mean_difference": 0.69, "mean_absolute_difference_as_percent_of_the_mean_size": 82.1, "mean_absolute_difference_in_changes_between_members_as_percent_of_their_mean_size": 43.2}, "ωB97M-V on a cluster against r²SCAN+rVV10": {"on_each_member's_sign": {"agree": 2, "disagree": 0}, "on_each_pair's_order": {"agree": 1, "disagree": 0}, "mean_difference": 0.015, "mean_absolute_difference_as_percent_of_the_mean_size": 1.7, "mean_absolute_difference_in_changes_between_members_as_percent_of_their_mean_size": 6.8}}}, {"quantity": "the reaction energy, in eV", "methods_and_checks": [{"for": ["Cl", "H"], "about": "Plane-wave PAW DFT on slabs in the DFT code, with no zero-point terms. A learned potential proposed the structures, r²SCAN+rVV10 converged them, and any other method is a single point on those. This sort of step missed our check against measurements. Against the measured activation energy of acetylene's sticking on Si(001), with zero-point terms added and the lowest of our mechanisms, r²SCAN+rVV10 was 0.50 eV too low (311% of its size). On the same structures the error was 0.48 eV (302%) in HSE06-D3(BJ), 0.41 eV (255%) in rev-vdW-DF2, 0.01 eV (6%) in RPBE. An apparent activation energy of sticking is only a rough measure of the saddle's energy from the gas. RPBE has no dispersion term, so can put a state that dispersion binds, as it does a large adsorbed molecule, far too high. The methods' agreement is therefore also counted without it. A value “on a cluster” is a hybrid's on the slab, corrected to the named method on a cluster that is cut from it, and so isn't independent of that hybrid's."}, {"for": ["none"], "about": "Plane-wave PAW DFT on slabs in the DFT code, with no zero-point terms. A learned potential proposed the structures, r²SCAN+rVV10 converged them, and any other method is a single point on those. This sort of step missed our check against measurements. Against the measured activation energy of acetylene's sticking on Si(001), with zero-point terms added and the lowest of our mechanisms, r²SCAN+rVV10 was 0.50 eV too low (311% of its size). On the same structures the error was 0.48 eV (302%) in HSE06-D3(BJ), 0.41 eV (255%) in rev-vdW-DF2, 0.01 eV (6%) in RPBE. An apparent activation energy of sticking is only a rough measure of the saddle's energy from the gas. RPBE has no dispersion term, so can put a state that dispersion binds, as it does a large adsorbed molecule, far too high. The methods' agreement is therefore also counted without it."}], "members": [{"member": "Cl", "r²SCAN+rVV10": -1.75, "HSE06-D3(BJ)": -1.78, "rev-vdW-DF2": -1.32, "RPBE": -0.8, "ωB97M-V on a cluster": -1.7}, {"member": "H", "r²SCAN+rVV10": -1.55, "HSE06-D3(BJ)": -1.59, "rev-vdW-DF2": -1.15, "RPBE": -0.7, "ωB97M-V on a cluster": -1.52}, {"member": "none", "r²SCAN+rVV10": -1.42, "HSE06-D3(BJ)": -1.43, "rev-vdW-DF2": -1.03, "RPBE": -0.55}], "agreement": {"margin": 0.03, "all methods but RPBE and ωB97M-V on a cluster": {"on_each_member's_sign": {"agree": 3, "disagree": 0}, "on_each_pair's_order": {"agree": 3, "disagree": 0}}, "all methods": {"on_each_member's_sign": {"agree": 3, "disagree": 0}, "on_each_pair's_order": {"agree": 3, "disagree": 0}}, "HSE06-D3(BJ) against r²SCAN+rVV10": {"on_each_member's_sign": {"agree": 3, "disagree": 0}, "on_each_pair's_order": {"agree": 3, "disagree": 0}, "mean_difference": -0.0267, "mean_absolute_difference_as_percent_of_the_mean_size": 1.7, "mean_absolute_difference_in_changes_between_members_as_percent_of_their_mean_size": 9.1}, "rev-vdW-DF2 against r²SCAN+rVV10": {"on_each_member's_sign": {"agree": 3, "disagree": 0}, "on_each_pair's_order": {"agree": 3, "disagree": 0}, "mean_difference": 0.407, "mean_absolute_difference_as_percent_of_the_mean_size": 25.8, "mean_absolute_difference_in_changes_between_members_as_percent_of_their_mean_size": 12.1}, "RPBE against r²SCAN+rVV10": {"on_each_member's_sign": {"agree": 3, "disagree": 0}, "on_each_pair's_order": {"agree": 3, "disagree": 0}, "mean_difference": 0.89, "mean_absolute_difference_as_percent_of_the_mean_size": 56.6, "mean_absolute_difference_in_changes_between_members_as_percent_of_their_mean_size": 30.3}, "ωB97M-V on a cluster against r²SCAN+rVV10": {"on_each_member's_sign": {"agree": 2, "disagree": 0}, "on_each_pair's_order": {"agree": 1, "disagree": 0}, "mean_difference": 0.04, "mean_absolute_difference_as_percent_of_the_mean_size": 2.4, "mean_absolute_difference_in_changes_between_members_as_percent_of_their_mean_size": 10.0}}}]}